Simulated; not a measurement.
{"formula": "CdAs2", "space_group": "I4_122", "property": "Seebeck coefficient against doping and temperature", "of": {"carriers": "holes"}, "method": {"name": "Boltzmann equation at a constant relaxation time, on HSE06's bands with spin–orbit coupling, as our own script fitted them to its levels and r²SCAN's", "program": "The DFT code and BoltzTraP2 26.3.1", "known_error": "In our tests on 16 doped crystals with gaps under 1 eV in r²SCAN, it missed 66 measured coefficients by 20 μV/K in the median, and nine in ten by under 70."}, "notes": ["BoltzTraP2 interpolated the bands from 210 k-points that symmetry leaves distinct, and misses further points near the edges by about 1 meV.", "Each mass is that of one parabolic band with as many holes and the same conductivity or Seebeck coefficient. Those are of the holes alone, and count the undoped crystal's own among them.", "The values without an axis are for grains of all orientations side by side.", "While one sign of carrier conducts, the coefficient depends on how the relaxation time changes with energy, and not on its length. The second set of values has scattering in proportion to the density of states, which in doped crystals missed measurements by more, nearly always falling short, and sometimes had the wrong sign.", "The highest power factor is sought among the dopings of 10¹⁷ to 10²¹ per cm³ that give the coefficient the carriers' own sign, and leave the Fermi level within 0.5 eV of the gap.", "Doping only moves the Fermi level in the static crystal's bands, which is crude at 10²¹ per cm³. Phonon drag and polarons are left out, and whether the crystal can be so doped or so heated isn't calculated."], "caution": "Some of these results are doubtful; see the notes after them.", "values": {"net_doping_per_cm3": [1e+18, 1e+19, 1e+20, 1e+21], "seebeck_coefficient_microvolt_per_K": {"300 K": [474, 297, 161, 42], "600 K": [623, 426, 241, 79], "900 K": [580, 482, 288, 112]}, "seebeck_coefficient_with_scattering_by_density_of_states_microvolt_per_K": {"300 K": [308, 124, 37, 23], "600 K": [466, 273, 123, 41], "900 K": [236, 358, 187, 57]}, "seebeck_coefficient_by_axis_microvolt_per_K": {"a": {"300 K": [476, 300, 166, 45], "600 K": [630, 434, 248, 84], "900 K": [610, 490, 296, 117]}, "c": {"300 K": [472, 294, 156, 38], "600 K": [616, 419, 234, 74], "900 K": [550, 474, 281, 106]}}, "conductivity_over_relaxation_time_1e18_per_ohm_m_s": {"300 K": [0.058, 0.54, 4.4, 43], "600 K": [0.045, 0.45, 4.3, 41], "900 K": [0.046, 0.42, 4.1, 37]}, "conductivity_over_relaxation_time_by_axis_1e18_per_ohm_m_s": {"a": {"300 K": [0.041, 0.37, 3.1, 34], "600 K": [0.033, 0.33, 3.2, 33], "900 K": [0.034, 0.32, 3.2, 30]}, "c": {"300 K": [0.093, 0.86, 6.9, 61], "600 K": [0.07, 0.69, 6.6, 58], "900 K": [0.07, 0.62, 6.1, 52]}}, "undoped_seebeck_coefficient_microvolt_per_K": {"600 K": -403, "900 K": -301}, "undoped_seebeck_coefficient_with_scattering_by_density_of_states_microvolt_per_K": {"600 K": -694, "900 K": -515}, "undoped_seebeck_coefficient_by_axis_microvolt_per_K": {"a": {"600 K": -271, "900 K": -223}, "c": {"600 K": -486, "900 K": -355}}, "undoped_conductivity_over_relaxation_time_1e18_per_ohm_m_s": {"600 K": 0.0006, "900 K": 0.026}, "undoped_conductivity_over_relaxation_time_by_axis_1e18_per_ohm_m_s": {"a": {"600 K": 0.00035, "900 K": 0.016}, "c": {"600 K": 0.0011, "900 K": 0.046}}, "undoped_carriers_of_each_sign_per_cm3": {"600 K": 3500000000000000.0, "900 K": 1.5e+17}, "fermi_level_below_the_valence_band_top_eV": {"300 K": [-0.06, 0.0, 0.08, 0.28], "600 K": [-0.21, -0.09, 0.04, 0.27], "900 K": [-0.38, -0.21, -0.02, 0.25]}, "conductivity_mass_in_electron_masses": {"300 K": [0.48, 0.53, 0.65, 0.66], "600 K": [0.62, 0.63, 0.65, 0.69], "900 K": [0.67, 0.67, 0.68, 0.75]}, "seebeck_mass_in_electron_masses": {"300 K": [0.86, 0.99, 1.5, 1.4], "600 K": [1.4, 1.4, 1.5, 1.4], "900 K": [1.4, 1.4, 1.4, 1.4]}, "highest_power_factor_over_relaxation_time_1e10_W_per_m_K2_s": {"300 K": 12, "600 K": 33, "900 K": 52}, "doping_at_that_power_factor_per_cm3": {"300 K": 2e+20, "600 K": 4e+20, "900 K": 5e+20}, "seebeck_coefficient_at_that_power_factor_microvolt_per_K": {"300 K": 114, "600 K": 141, "900 K": 158}, "gap_of_these_bands_eV": 0.93}, "structure": {"cell": {"a": 7.98, "c": 4.693}, "sites": [["Cd", "4a", 0, 0, 0], ["As", "8f", 0.4397, 0.25, 0.125]], "relaxed_in": "r²SCAN+rVV10", "starting_structure": "a calculated one from the Materials Project"}, "ground_state": {"method": "r²SCAN+rVV10", "program": "dft", "energy_above_hull_meV_per_atom": 0, "magnetic_order": "none"}, "notes_on_the_results": {"notes": ["The bands are r²SCAN's, corrected by a fit to HSE06's own levels at 39 k-points. Near the edges the fit misses a point that is left out of it by about 3 meV, on average.", "The bands have a gap of 0.93 eV, against a gap of 0.63 eV in r²SCAN with spin–orbit coupling.", "Within 0.3 eV of their top, the valence bands have maxima at the zone-boundary point k = (1, 0, 0) (one valley) and at a point near k = (0.06, 0, 0.27) (2 valleys, 0.06 eV lower). Here k is in the reciprocal axes of the conventional cell. Valleys with a barrier of under 15 meV between them count as one.", "The undoped crystal's own electrons and holes change the coefficient by 10 μV/K or more up to 10¹⁸ per cm³ at 900 K, and the second set's often at heavier doping and lower temperature too. Those values hang on the gap, and on giving electrons and holes the same relaxation time.", "The undoped values hang on the gap, and the coefficient above all on the assumption that electrons and holes have the same relaxation time. At 600 K they hold only for a perfect crystal, since a real one's defects can outnumber so few carriers. At 300 K the gap is too wide for the sums to give them.", "The remaining notes are on the crystal's structure and ground state.", "At its size, the gap in r²SCAN+rVV10 is typically 20 to 40% too narrow, by our tests, and can be under half the real one."]}, "run_times": {"this_property": ["r²SCAN single point, 2 runs (6 atoms): 3 s (81 k-points) and 7 s (256 k-points) on 4 vCPUs (AMD EPYC).", "r²SCAN single point with band energies, 2 runs (6 atoms, 160 k-points): 6 s (bands at 6 k-points) and 12 s (bands at 84 k-points) on 4 vCPUs (AMD EPYC).", "r²SCAN+SOC single point with band energies, 5 runs (6 atoms, 160 k-points): from 14 s (bands at 22 k-points) to 48 s (bands at 94 k-points) on 16 vCPUs, summing to 2.3 min.", "r²SCAN+SOC single point with band energies (6 atoms, 160 k-points, bands at 9 k-points): 52 s on 4 vCPUs (Intel Xeon).", "Gaussian-process model of a hybrid's correction to the bands, 3 runs: 1 s each on 4 vCPUs (Intel Xeon), summing to 3 s.", "HSE06+SOC single point with band energies, 2 runs (6 atoms, 45 k-points, light settings): 3.0 min (bands at 12 k-points) and 3.9 min (bands at 18 k-points) on 16 vCPUs (AMD EPYC).", "BoltzTraP2, band interpolation and Boltzmann transport (6 atoms, 10 bands, 210 irreducible k-points): 11 s on 4 vCPUs (Intel Xeon).", "BoltzTraP2, band interpolation and search for valleys (6 atoms, 10 bands, 210 irreducible k-points): 7 s on 4 vCPUs (Intel Xeon).", "Together these used 2.6 vCPU-hours."]}}